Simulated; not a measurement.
{"formula": "IrAl6", "space_group": "Cmcm", "property": "relaxed structure and formation energy", "method": {"name": "r²SCAN", "program": "dft", "known_error": "On alloys and other crystals with few anions or none in our tests, it missed measured formation enthalpies by 0.05 eV per atom and volumes by 1.5% on average. Its competing phases and elements may have used any of our builds. Put on one zero, their energies agreed within 0.13 meV per atom in nine of ten, but about one magnetic run in fifty ended in another state."}, "notes": ["A learned potential took the relaxation's first steps, and DFT finished it. No distortion of lower symmetry was looked for, except any that an order of spins or orbitals brings, so the crystal may be unstable against one.", "The values with spin–orbit coupling rest on a further run, with no atom moved. All the others leave it out.", "The hull is built from a list of measured and predicted phases of these elements, in the same method. Most of those were relaxed by a learned potential and then loosely by DFT, which in a few left the potential's cell as it was.", "In our tests the cohesive energies of 22 transition metals missed by 0.4 eV per atom on average, and a compound carries its elements' errors in proportion.", "The states at the Fermi level are averaged over about 0.1 eV.", "A label such as Al1 counts that element's sites, in the structure's order.", "The formation energy is relative to fcc Ir and fcc Al.", "Our list of phases has no other structure of this formula, so none was compared."], "structure": {"cell": {"a": 7.487, "b": 6.501, "c": 8.963}, "sites": [["Ir", "4c", 0, 0.032, 0.25], ["Al", "8e", 0.1841, 0, 0], ["Al", "8f", 0, 0.3605, 0.1002], ["Al", "8g", 0.1785, 0.6933, 0.25]], "relaxed_in": "r²SCAN", "before_relaxation": {"source": "a calculated one from the Open Quantum Materials Database", "space_group": "Cmcm", "cell": {"a": 7.511, "b": 6.564, "c": 9.072}, "sites": [["Ir", "4c", 0, 0.0312, 0.25], ["Al", "8e", 0.185, 0, 0], ["Al", "8f", 0, 0.3604, 0.1004], ["Al", "8g", 0.1778, 0.6917, 0.25]]}}, "values": {"formation_energy_eV_per_atom": -0.367, "energy_above_hull_meV_per_atom": 64, "cohesive_energy_eV_per_atom": 4.46, "band_gap_eV": 0.0, "states_at_fermi_level_per_eV_per_atom": 0.33, "unenhanced_sommerfeld_coefficient_mJ_per_K2_per_mol_of_atoms": 0.78, "density_g_per_cm3": 5.39, "volume_Å3_per_atom": 15.58, "magnetic_order": "none", "formation_energy_with_spin_orbit_eV_per_atom": -0.361, "band_gap_with_spin_orbit_eV": 0.0, "states_at_fermi_level_with_spin_orbit_per_eV_per_atom": 0.33, "dimensions_of_bonding": 3, "is_polar": false, "nearest_neighbours_Å": {"Ir–Al": 2.52}, "neighbours": {"Ir": "10 Al at 2.52 to 2.64 Å", "Al1": "2 Ir at 2.64 Å and 9 Al at 2.69 to 3.00 Å", "Al2": "1 Ir at 2.52 Å and 10 Al at 2.55 to 2.96 Å", "Al3": "2 Ir at 2.58 and 2.63 Å and 9 Al at 2.67 to 3.00 Å"}, "lowest_mixture_of_other_formulas": [{"formula": "Ir2Al9", "space_group": "P2_1/c", "share_of_atoms": 0.786, "formation_energy_eV_per_atom": -0.549, "structure_is_from": "the Materials Project"}, {"formula": "Al", "share_of_atoms": 0.214}], "energy_above_that_mixture_meV_per_atom": 64}, "notes_on_the_results": {"notes": ["No lower state came from starting with parallel or opposed spins."]}, "run_times": {"relaxation_and_ground_state": ["The learned potential PET-MAD, first guess at the structure, which DFT may not use (14 atoms): 13 s on 4 vCPUs (AMD EPYC).", "r²SCAN single point, 6 runs (14 atoms): from 10 s (144 k-points, light settings) to 29 s (144 k-points, spin-polarised, light settings) on 4 vCPUs (Intel Xeon), summing to 1.8 min.", "r²SCAN single point, 5 runs: from 13 s (14 atoms, 400 k-points) to 22 s (28 atoms, 72 k-points, spin-polarised, light settings) on 16 vCPUs (Intel Xeon), summing to 80 s.", "r²SCAN relaxation, 2 runs (14 atoms): 10 s (192 k-points, 6 steps) and 17 s (400 k-points, 5 steps) on 16 vCPUs (Intel Xeon).", "r²SCAN single point with band energies (14 atoms, 216 k-points, bands at 202 k-points): 13 s on 16 vCPUs (Intel Xeon).", "r²SCAN single point with density of states (14 atoms, 108 k-points, 864-point k-mesh for the density of states): 11 s on 16 vCPUs (Intel Xeon).", "r²SCAN+SOC single point with density of states (14 atoms, 108 k-points, 864-point k-mesh for the density of states): 37 s on 16 vCPUs (Intel Xeon).", "Together these used 53 vCPU-minutes."]}}